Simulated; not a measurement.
{"formula": "CsIn3Cl8", "space_group": "P-3m1", "property": "electric field gradients and quadrupole couplings", "method": {"name": "r²SCAN+rVV10", "program": "dft", "known_error": "In our tests on 74 crystals, 83 quadrupole couplings of various elements lay typically 10% from the measured ones, and within 25% four times in five, though small ones can be far off."}, "notes": ["The gradients are for atoms at rest. Vzz is the tensor's principal value of largest size. A coupling is the size of eQVzz/h, for the isotope's tabulated quadrupole moment Q (Stone, IAEA, INDC(NDS)-0833, 2021). A site's number counts its element's sites in the structure's order.", "Spin–orbit coupling is left out, which can move the gradients at and beside In. In our tests it moved some heavy elements' by next to nothing, and Bi's in Bi₂Se₃ by over half.", "The remaining notes are on the crystal's structure and ground state.", "The gap of a halide in r²SCAN+rVV10 is typically 25 to 35% too narrow, by our tests."], "structure": {"cell": {"a": 7.48, "c": 10.205}, "sites": [["Cs", "1a", 0, 0, 0], ["In", "1b", 0, 0, 0.5], ["In", "2d", "1/3", "2/3", 0.1919], ["Cl", "2d", "1/3", "2/3", 0.9604], ["Cl", "6i", 0.1618, 0.8382, 0.2747]], "relaxed_in": "r²SCAN+rVV10", "starting_structure": "a calculated one from the Alexandria database"}, "values": {"sites": {"Cs": {"Vzz_1e21_V_per_m2": -8.3, "asymmetry": 0.0, "isotope": "133Cs", "quadrupole_coupling_size_MHz": 0.688, "highest_NQR_line_MHz": 0.147}, "In1": {"Vzz_1e21_V_per_m2": -2.63, "asymmetry": 0.0, "isotope": "115In", "quadrupole_coupling_size_MHz": 49.1, "highest_NQR_line_MHz": 8.19}, "In2": {"Vzz_1e21_V_per_m2": -2.76, "asymmetry": 0.0, "isotope": "115In", "quadrupole_coupling_size_MHz": 51.6, "highest_NQR_line_MHz": 8.59}, "Cl1": {"Vzz_1e21_V_per_m2": 16.8, "asymmetry": 0.0, "Vzz_axis": "along c (towards a neighbouring In)", "isotope": "35Cl", "quadrupole_coupling_size_MHz": 33.2, "highest_NQR_line_MHz": 16.6}, "Cl2": {"Vzz_1e21_V_per_m2": 16.8, "asymmetry": 0.15, "Vzz_axis": "towards a neighbouring In", "isotope": "35Cl", "quadrupole_coupling_size_MHz": 33.2, "highest_NQR_line_MHz": 16.6}}}, "ground_state": {"method": "r²SCAN+rVV10", "program": "dft", "energy_above_hull_meV_per_atom": 122, "magnetic_order": "none"}, "notes_on_the_results": {"notes": ["By Löwdin's projections, Cl1's p orbital along the axis of Vzz holds 1.63 electrons, and the two across it 1.91 each on average; Cl2's p orbital along the axis of Vzz holds 1.62 electrons, and the two across it 1.91 each on average. These counts move charge from anions to cations, so they compare only between sites with like neighbours, and to about 0.03 electron. In our tests such counts followed large changes of a gradient, but not always those of about 10%."]}, "run_times": {"this_property": ["r²SCAN+rVV10 single point with electric field gradients (12 atoms, 100 k-points): 33 s on 4 vCPUs (Intel Xeon).", "r²SCAN+rVV10 single point (12 atoms, 100 k-points): 38 s on 4 vCPUs (Intel Xeon).", "Together these used 4.7 vCPU-minutes."]}}